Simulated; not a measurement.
{"material": "amorphous Ga₂₅Ge₁₄Se₆₁", "nominal_atomic_percent": {"Ga": 25.0, "Ge": 14.0, "Se": 61.0}, "how_its_cells_were_made": "A learned potential (a NEP) cooled 6 melts of about 100 atoms (starting temperature 1200 K) at 0.7 K/ps, under 0.3 GPa, and another, PET-MAD, annealed them. VASP, in r²SCAN+rVV10 without spin, then relaxed each glass's atoms and volume at 0 K. The melts were cooled under a load, which was chosen to bring six trial glasses near their measured densities. So fast a quench leaves more disorder than a real glass has, and the composition may really crystallise or unmix.", "cells": 6, "density": {"method": "The volume that VASP's r²SCAN+rVV10 gave after the learned potential's quench.", "known_error": "It was about 4% under the measured density in 32 chalcogenide glasses and films.", "g_per_cm3": 4.68}, "thermal_conductivity": {"method": "Calculated by the harmonic theory of Allen and Feldman, in r²SCAN+rVV10 without spin, by our plane-wave PAW DFT code. That relaxed each cell's atoms again at its volume, to 0.003 eV/Å, and found its force constants by perturbation theory, at 420 eV and Γ. They were interpolated to 4×4×4 wavevectors, with the long-ranged forces of the Born charges. A mode's diffusivity sums its couplings to the others by the heat flux, and we gave that sum's delta function a Gaussian's standard deviation of 0.44 to 0.47 meV, which is four spacings of the lower half of the modes. The modes have Bose–Einstein statistics, and the structure is frozen at every temperature. Anharmonicity, the long free paths of sound waves, any electrons' heat and a film's interfaces are left out.", "known_error": "It usually reads low, and it failed its check on changes. For about 35 chalcogenide glasses and films at room temperature, it gave a median of about 0.75 of the measured value, and 0.6 to 1.15 for eight in ten. Most bulk selenides read about 0.7, as did Ge₂Sb₂Te₅, the best-measured film, while one laboratory's films and two Te-rich glasses mostly read high. It followed the changes among bulk Ge–Ga–Se glasses, but among like tellurides it did worse than assuming none. Other temperatures are unchecked, and many such glasses soften or crystallise below 600 K.", "numerical_tests": "In tests on about ten chalcogenide cells, another k-point moved the value at 300 K by up to 4%, and the recommended 500 eV by about 1% at most. Leaving out the Born charges' forces lowered it by 2 to 6%. VASP's force constants, with our own sum, gave 7% more in one cell. Twice the atoms moved GeSe₂'s by −1 ± 3%.", "at_300_k_w_per_m_k": 0.206, "its_standard_error_over_the_cells": 0.004, "by_cell_at_300_k_w_per_m_k": {"1": 0.21, "2": 0.212, "3": 0.195, "4": 0.22, "5": 0.202, "6": 0.199}, "thermal_diffusivity_at_300_k_mm2_per_s": 0.142, "by_temperature_w_per_m_k": {"100 K": 0.177, "150 K": 0.193, "200 K": 0.2, "250 K": 0.204, "300 K": 0.206, "400 K": 0.209, "500 K": 0.21, "600 K": 0.21}}, "minimum_thermal_conductivity": {"method": "Cahill and Pohl's formula, for comparison, with the speeds of sound from Voigt's averages of VASP's r²SCAN+rVV10 elastic constants. For those a learned potential proposed how the ions follow a strain.", "known_error": "It reads high. For about 35 chalcogenides, the value at 300 K was a median 1.3 times the measured one, and 1.1 to 2.1 for eight in ten. Such cells' Young's moduli average about 14% under the measured ones, so the speeds are probably a little low.", "longitudinal_and_transverse_speeds_km_per_s": [2.88, 1.63], "at_300_k_w_per_m_k": 0.37, "at_high_temperature_w_per_m_k": 0.38}, "thermodynamics": {"method": "Our harmonic sums over the same r²SCAN+rVV10 modes of our DFT code, at constant volume.", "known_error": "They weren't checked against measurements. They leave out anharmonicity, expansion, the glass transition and the configurational entropy.", "heat_capacity_j_per_g_k": {"100 K": 0.221, "150 K": 0.268, "200 K": 0.291, "250 K": 0.304, "300 K": 0.311, "400 K": 0.319, "500 K": 0.322, "600 K": 0.324}, "vibrational_entropy_at_300_k_j_per_k_and_mole_of_atoms": 38.3, "zero_point_energy_mev_per_atom": 28.4}, "vibrations": {"method": "Our sums over the same harmonic r²SCAN+rVV10 modes and Allen–Feldman diffusivities of our DFT code, with the cells pooled. A participation ratio is 1 where all atoms share a mode's energy equally.", "known_error": "They weren't checked against measurements. In four cells of various glasses, VASP's wavenumbers agreed within about 5 cm⁻¹ (root mean square). So small a cell describes the lowest band poorly, and overstates a localised mode's participation ratio.", "columns": ["per cent of the modes", "their mean diffusivity in mm²/s", "per cent of the conductivity at 300 K", "their mean participation ratio at Γ", "per cent of the infrared intensity at Γ, by the Born charges of every cell"], "by_wavenumber_per_cm": {"0 to 20": [0.8, 1.063, 6.0, 0.19, 0.0], "20 to 40": [5.4, 0.399, 16.1, 0.44, 0.6], "40 to 60": [9.0, 0.267, 17.9, 0.47, 1.2], "60 to 80": [11.6, 0.211, 18.2, 0.49, 2.4], "80 to 100": [10.6, 0.179, 13.9, 0.49, 3.0], "100 to 120": [7.7, 0.139, 7.8, 0.45, 2.7], "120 to 140": [5.2, 0.086, 3.2, 0.31, 3.1], "140 to 160": [3.4, 0.048, 1.2, 0.19, 4.0], "160 to 180": [5.9, 0.046, 1.9, 0.21, 6.0], "180 to 200": [7.6, 0.049, 2.6, 0.25, 9.3], "200 to 220": [6.2, 0.054, 2.3, 0.23, 13.4], "220 to 240": [5.7, 0.064, 2.5, 0.24, 16.3], "240 to 260": [6.1, 0.065, 2.6, 0.25, 14.0], "260 to 280": [5.7, 0.055, 2.0, 0.21, 9.7], "280 to 300": [5.2, 0.041, 1.4, 0.15, 8.7], "300 to 320": [3.3, 0.025, 0.5, 0.09, 4.7], "320 to 340": [0.6, 0.006, 0.0, 0.04, 0.8]}}, "dielectric_response": {"method": "Perturbation theory in r²SCAN+rVV10 by our DFT code, on one shifted k-point, with the ions' part from the harmonic modes at Γ. One soft mode can dominate that part in a cell, so these are medians over every cell.", "known_error": "These weren't checked against measurements, and defect levels in a quenched cell's gap can inflate them. In 99 chalcogenide cells the electronic constant was a median 6% above that of a method in VASP, and the static one 9%. In cells 1, 3, 4 and 6, the program warned that the k-points may be too few for this response.", "electronic_dielectric_constant": 7.05, "static_dielectric_constant": 12.0, "mean_born_charges_e": {"Ga": 2.48, "Ge": 2.49, "Se": -1.59}}, "run_times": ["r²SCAN+rVV10 relaxation, perturbation theory with a field and Allen–Feldman sums in our DFT code, 6 runs (98 to 102 atoms): 2,517 to 3,329 s each on 16 vCPUs (AMD EPYC)."]}